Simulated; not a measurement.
{"formula": "CuMn3Fe8O16", "space_group": "R3m", "property": "Bader charges", "method": {"name": "r²SCAN+U (U = 1.7 eV on Mn and 2.5 eV on Fe), with Bader's analysis of the density", "program": "our DFT code", "known_error": "In our tests on over 100 crystals, our DFT code's and VASP's mean charges of an element differed by 0.01 e in the median, and by about 0.3 e at most, in perchlorates, where our DFT code's match a calculation with all the electrons."}, "notes": ["Sites are numbered by element in the order of the structure's list, and are given only where an element's atoms differ by 0.05 e or more.", "A Bader charge is not an oxidation state: in a salt it's usually smaller, and in an alloy it also counts how the atoms share the space.", "Our own script averages the atoms' charges, and gives any maximum of the density on a bond between two like atoms of a non-metal or metalloid to those atoms.", "Electrons between the atoms, as in an electride, count as an atom's unless the density has a maximum there.", "The remaining notes are on the crystal's structure and ground state.", "r²SCAN binds monovalent Cu in oxides too weakly against divalent Cu and the metal, by about 0.1 eV for each Cu atom in our test against measurement. So it makes Cu₂O unstable against CuO and Cu, though the real one is stable.", "r²SCAN+U can choose the wrong magnetic order, or give one to a crystal that really has none."], "caution": "The crystal's structure or ground state is in some doubt; see the notes after the results.", "values": {"mean_charges_e": {"Cu": 1.14, "Mn": 1.54, "Fe": 1.9, "O": -1.31}, "charges_of_unlike_sites_e": {"O1": -1.33, "O2": -1.33, "O3": -1.32, "O4": -1.28, "O5": -1.32, "O6": -1.32, "O7": -1.25, "O8": -1.33}, "mean_basin_volumes_Å3": {"Cu": 11.5, "Mn": 11.5, "Fe": 7.6, "O": 12.6}}, "structure": {"cell": {"a": 6.008, "c": 29.526}, "sites": [["Cu", "3a", 0, 0, 0.0005], ["Mn", "3a", 0, 0, 0.125], ["Mn", "3a", 0, 0, 0.4997], ["Mn", "3a", 0, 0, 0.6254], ["Fe", "3a", 0, 0, 0.3124], ["Fe", "3a", 0, 0, 0.8128], ["Fe", "9b", 0.1663, 0.8337, 0.8963], ["Fe", "9b", 0.1672, 0.8328, 0.3956], ["O", "3a", 0, 0, 0.1933], ["O", "3a", 0, 0, 0.4315], ["O", "3a", 0, 0, 0.6932], ["O", "3a", 0, 0, 0.9325], ["O", "9b", 0.1517, 0.8483, 0.2692], ["O", "9b", 0.1516, 0.8484, 0.7689], ["O", "9b", 0.1795, 0.8205, 0.0222], ["O", "9b", 0.1814, 0.8186, 0.5229]], "relaxed_in": "r²SCAN+U (U = 1.7 eV on Mn and 2.5 eV on Fe)", "starting_structure": "a calculated one from the Materials Project"}, "ground_state": {"method": "r²SCAN+U", "program": "our DFT code", "energy_above_hull_meV_per_atom": 31, "magnetic_order": "ferrimagnetic"}, "notes_on_the_results": {"notes": ["The remaining notes are on the crystal's structure and ground state.", "The ground state's Fermi level lies about 0.2 eV below a gap of about 0.8 eV, with 1 hole between them for every 28 atoms.", "The crystal comes out as a metal with its U, which suits insulators: a U favours moments, and an order of charges or orbitals that would open a gap can be missed."]}, "run_times": {"this_property": ["Our DFT code, r²SCAN+U single point with Bader charges (28 atoms, 256 k-points, spin-polarised): 1.8 min on 16 vCPUs (AMD EPYC)."]}}